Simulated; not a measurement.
{"formula": "DyHg3", "space_group": "P6_3/mmc", "property": "plasma frequency and Fermi velocity", "method": {"name": "r²SCAN", "program": "Our DFT code and BoltzTraP2 26.3.1", "known_error": "In our tests on 28 metals, its plasma frequencies missed the measured ones by 13% in the median and were mostly too high, most of all in the magnets Fe and FeSn, at 1.7 and 2.6 times the measured."}, "notes": ["BoltzTraP2 interpolated the bands from 240 irreducible k-points. The sums over the Fermi surface are at 300 K, without spin–orbit coupling. The plasma frequency is Drude's, unscreened. All electrons are taken to have one mean free path λ, which isn't calculated. Correlations that make electrons heavier are left out.", "The remaining notes are on the crystal's structure and ground state.", "Dy is calculated as trivalent, with its 4f electrons held in the core, so their moment and levels are left out. Its PAW file is pslibrary's, regenerated with an added f projector that was set by agreement with VASP.", "The ground state's values with spin–orbit coupling are our DFT code's without it, plus the changes that VASP finds in r²SCAN, since our DFT code can't add it with our PAW files that hold 4f electrons in the core."], "structure": {"cell": {"a": 6.589, "c": 4.928}, "sites": [["Dy", "2c", "1/3", "2/3", 0.25], ["Hg", "6h", 0.8339, 0.6678, 0.25]], "relaxed_in": "r²SCAN", "starting_structure": "a calculated one from the Materials Project"}, "values": {"plasma_frequency_eV": 5.15, "rms_fermi_velocity_1e5_m_per_s": 7.31, "resistivity_times_mean_free_path_1e-16_ohm_m2": 14.2, "lowest_plasma_frequency_eV": 4.93, "highest_plasma_frequency_eV": 5.26, "resistivity_times_mean_free_path_along_best_axis_1e-16_ohm_m2": 13.7, "resistivity_times_mean_free_path_along_worst_axis_1e-16_ohm_m2": 15.2}, "ground_state": {"method": "r²SCAN", "program": "our DFT code", "energy_above_hull_meV_per_atom": 0, "magnetic_order_without_4f_moments": "none"}, "notes_on_the_results": {"notes": ["The plasma frequency is 5.26 eV in the ab plane and 4.93 along c, with a root mean square of 5.15. On their own k-mesh, these sums have 0.44 states per eV and atom at the Fermi level.", "The resistivity times λ is 13.7 × 10⁻¹⁶ Ω m² in the ab plane and 15.2 along c, with a harmonic mean of 14.2."]}, "run_times": {"this_property": ["Our DFT code, r²SCAN single point with band energies, 2 runs (8 atoms, 288 k-points): 13 s (bands at 48 k-points) and 16 s (bands at 98 k-points) on 4 vCPUs (AMD EPYC).", "Our DFT code, r²SCAN single point with band energies, 3 runs (8 atoms, 288 k-points): from 8 s (bands at 240 k-points) to 26 s (bands at 320 k-points) on 16 vCPUs (AMD EPYC), summing to 54 s.", "BoltzTraP2, band interpolation and Boltzmann transport, 3 runs (8 atoms): from 9 s (6 bands, 48 irreducible k-points) to 11 s (6 bands, 240 irreducible k-points) on 4 vCPUs (AMD EPYC), summing to 29 s.", "Together these used 18 vCPU-minutes."]}}